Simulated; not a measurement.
{"formula": "YScGa3", "space_group": "Cmcm", "property": "plasma frequency and Fermi velocity", "method": {"name": "r²SCAN", "program": "The DFT code and BoltzTraP2 26.3.1", "known_error": "In our tests on 28 metals, its plasma frequencies missed the measured ones by 13% in the median and were mostly too high, most of all in the magnets Fe and FeSn, at 1.7 and 2.6 times the measured."}, "notes": ["BoltzTraP2 interpolated the bands from 189 irreducible k-points. The sums over the Fermi surface are at 300 K, without spin–orbit coupling. The plasma frequency is Drude's, unscreened. All electrons are taken to have one mean free path λ, which isn't calculated. Correlations that make electrons heavier are left out."], "structure": {"cell": {"a": 4.095, "b": 24.721, "c": 4.06}, "sites": [["Y", "4c", 0, 0.0753, 0.25], ["Sc", "4c", 0, 0.7958, 0.25], ["Ga", "4c", 0, 0.3767, 0.25], ["Ga", "4c", 0, 0.4749, 0.25], ["Ga", "4c", 0, 0.6814, 0.25]], "relaxed_in": "r²SCAN", "starting_structure": "a calculated one from the Alexandria database"}, "values": {"plasma_frequency_eV": 2.98, "rms_fermi_velocity_1e5_m_per_s": 4.02, "resistivity_times_mean_free_path_1e-16_ohm_m2": 24.5, "lowest_plasma_frequency_eV": 1.96, "highest_plasma_frequency_eV": 3.71, "resistivity_times_mean_free_path_along_best_axis_1e-16_ohm_m2": 16.1, "resistivity_times_mean_free_path_along_worst_axis_1e-16_ohm_m2": 56.0}, "ground_state": {"method": "r²SCAN", "program": "dft", "energy_above_hull_meV_per_atom": 9, "magnetic_order": "none"}, "notes_on_the_results": {"notes": ["The plasma frequency is 3.71 eV along c, 3.01 along a and 1.96 along b, with a root mean square of 2.98. On their own k-mesh, these sums have 0.43 states per eV and atom at the Fermi level.", "The resistivity times λ is 16.1 × 10⁻¹⁶ Ω m² along c, 23.6 along a and 56.0 along b, with a harmonic mean of 24.5."]}, "run_times": {"this_property": ["r²SCAN single point with band energies, 3 runs (10 atoms, 240 k-points): from 11 s (bands at 81 k-points) to 17 s (bands at 320 k-points) on 16 vCPUs (AMD EPYC), summing to 42 s.", "BoltzTraP2, band interpolation and Boltzmann transport, 2 runs (10 atoms, 7 bands): 3 s (81 irreducible k-points) and 4 s (189 irreducible k-points) on 4 vCPUs (AMD EPYC).", "Together these used 12 vCPU-minutes."]}}